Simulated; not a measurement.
{"formula": "K2MnPo2", "space_group": "Ibam", "property": "magnetic ground state among collinear orders", "method": {"name": "r²SCAN+rVV10", "program": "dft", "known_error": "On insulators without a U in our tests, it told rightly whether a magnet has a net moment or is an antiferromagnet in 124 of 135, missed measured ordered moments by 0.4 μB on average, and gave an order to 9 of 22 that really have none."}, "notes": ["The moments are spins alone, and a site's is that within a sphere whose radius is about 0.4 of its atom's shortest bond.", "The values with spin–orbit coupling rest on a further run, with no atom moved and the spins started along c. All the others leave it out.", "Nearly all the compounds of Po from which the hull is built are copies of like elements' compounds, so a missing competing phase is likelier than usual.", "Without spin–orbit coupling, the gap in r²SCAN+rVV10 of a compound of Pb, Bi or Po can be far wider than the real one, as it is in PbTe and Bi₂Te₃.", "With spin–orbit coupling a gap in r²SCAN+rVV10 is usually too narrow, so it needn't be nearer the real one than the gap without."], "caution": "Some of these results are doubtful; see the notes after them.", "structure": {"cell": {"a": 7.542, "b": 14.42, "c": 6.973}, "sites": [["K", "8j", 0.1792, 0.3591, 0], ["Mn", "4a", 0, 0, 0.25], ["Po", "8j", 0.2028, 0.1114, 0]], "relaxed_in": "r²SCAN+rVV10", "starting_structure": "a guess, made by putting other elements into another crystal's structure, with its cell estimated from like compounds, by learned potentials and a fit to DFT's volumes"}, "values": {"magnetic_order": "antiferromagnetic", "kind_of_order_is_decided_in_this_method": true, "net_moment_μB_per_formula_unit": 0.0, "site_moments_μB": {"Mn": [4.35, -4.35]}, "with_spin_orbit": {"sizes_of_spin_moments_μB": {"Mn": 4.34}}, "without_it_on_the_same_k_points": {"sizes_of_spin_moments_μB": {"Mn": 4.35}}, "list_of_orders": [{"order": "the ground state's order (spins opposed in all of the Mn–Mn pairs at 3.54 Å, none at 7.52 Å and all at 8.14 Å)", "energy_meV_per_magnetic_atom": -108}, {"order": "spins opposed in all of the Mn–Mn pairs at 3.54 Å, none at 7.52 Å and none at 8.14 Å", "energy_meV_per_magnetic_atom": -107}, {"order": "spins opposed in all of the Mn–Mn pairs at 3.54 Å, all at 7.52 Å and half at 8.14 Å", "energy_meV_per_magnetic_atom": -106}, {"order": "spins opposed in half of the Mn–Mn pairs at 3.54 Å, all at 7.52 Å and half at 8.14 Å", "energy_meV_per_magnetic_atom": -56}, {"order": "parallel spins", "energy_meV_per_magnetic_atom": 0}]}, "ground_state": {"method": "r²SCAN+rVV10", "program": "dft", "energy_above_hull_meV_per_atom": 0}, "notes_on_the_results": {"notes": ["By their coarse meshes of k-points, the list's energies can be several meV off.", "Spins are opposed in all of the Mn–Mn pairs at 3.49 Å. The spins form alternating (011) layers, 3.1 Å apart.", "This is the lowest state found from eight collinear starts. The list's distances and energies, per Mn, are from rougher runs with fewer k-points, on the structure relaxed from parallel spins. With the two compared states relaxed and with the full k-points, this state lies 111 meV per Mn below parallel spins. The list leaves out further states, from −56 up."]}}